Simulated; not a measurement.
{"formula": "SrTiO3", "space_group": "P4mm", "property": "point defect", "of": {"defect": "interstitial H"}, "method": {"name": "DD-RSH-CAM supercell at one k-point, with the atoms held where r²SCAN left them after a search in PBEsol, and corrected for its size", "program": "VASP 6.6.1, with our DFT code for the band gap and the permittivities, and pydefect 0.10.1 for the correction", "known_error": "Hydrogen's levels were 0.13 eV from measured ones on average in eight semiconductors, though in wide gaps it came out deep where a shallow state is also seen."}, "notes": ["VASP then ran DD-RSH-CAM on three of the defect's structures and on the perfect cell, with the atoms held. Those are the states that were stable in r²SCAN or might become so, and the hybrid hasn't tested any other charge. The valence-band top is the perfect cell's highest level, moved by r²SCAN's step from its k-point to the true top, and the gap of 4.3 eV is DD-RSH-CAM's by our DFT code. DD-RSH-CAM's share of exact exchange falls from 100% at short range to 18% at long range, which is the inverse of the crystal's electronic permittivity, and is half way between at 0.3 Å. Where a band edge is made of d levels whose shell isn't full, DD-RSH-CAM's gap can be far too wide: by 1 to 3 eV in the monoxides from MnO to NiO (Liu et al., 2020, J. Phys.: Condens. Matter 32, 015502). In our tests it is 0.7 eV too wide in TiO₂, whose shell is empty, and in LiCoO₂, whose cobalt has no moment, it is 6.5 eV where HSE06 gives 4.2.", "Only its likeliest places were calculated, so a lower one may have been missed. Only the nearest neighbours are listed, so longer bonds may be left out.", "A shallow level's depth isn't the hybrid's own, since the model takes its mass and permittivity from the study in r²SCAN.", "The remaining notes are on the crystal's structure and ground state.", "The gap in r²SCAN is typically 20 to 30% too narrow, by our tests."], "caution": "Some of these results are doubtful; see the notes after them.", "values": {"host_band_gap_eV": 4.32, "stable_charges": [1, 0], "transition_levels": [{"charges": "+1/0", "above_valence_band_eV": 4.32, "below_conduction_band_eV": 0.0, "kind": "shallow donor"}]}, "structure": {"cell": {"a": 3.904, "c": 3.922}, "sites": [["Sr", "1a", 0, 0, 0], ["Ti", "1b", 0.5, 0.5, 0.4965], ["O", "1b", 0.5, 0.5, 0.0161], ["O", "2c", 0.5, 0, 0.516]], "relaxed_in": "r²SCAN", "starting_structure": "a calculated one from the Open Quantum Materials Database"}, "ground_state": {"method": "r²SCAN", "program": "our DFT code", "energy_above_hull_meV_per_atom": 0, "magnetic_order": "none"}, "notes_on_the_results": {"notes": ["By its imaginary polar vibration the perfect crystal would distort at 0 K, and these numbers are for the undistorted form.", "Charges from +1 to −1 were calculated, in a supercell of 60 atoms whose images lie 9.6 Å apart. There, at one mean-value k-point, away from Γ, VASP relaxed twelve defect structures with PBEsol, and then, with r²SCAN, the best at each charge that the defect held. A relaxation stops, often at its first step in the second functional, once it is predicted to gain under 4 meV more in the first or 8 meV in the second, and that gain is counted. One that runs out of steps may have up to 50 meV left. The size correction (after Kumagai and Oba) uses a static permittivity taken as 109 to over 200 by axis. In our DFT code's perturbation theory with r²SCAN a polar vibration is imaginary, at 51i cm⁻¹, so the crystal has no static permittivity of its own, and that vibration is taken as real and very soft.", "As the Fermi level rises through the gap, the defect's charge goes from +1 to 0. (+1/0) is shallow: no deeper state of its electron was found, and a hydrogen-like model with a calculated band mass of 0.63 free-electron masses binds it by under 0.01 eV. No negative state was found to be stable in the gap (though the crossing (+1/−1) lies only 0.15 eV inside the conduction band).", "Counting from the valence-band top, the study from r²SCAN's energies, in HSE06's gap of 3.4 eV, has (+1/0) shallow, under 0.01 eV from the conduction-band bottom by a hydrogen-like model.", "At a charge of +1, it has 1 O at 0.97 Å.", "In DD-RSH-CAM some of the charge is in a band at a charge of 0, so that state is left out.", "These further numbers aren't settled. A state at a charge of 0 isn't counted, since some of the charge is in a band. If it is counted, then by DD-RSH-CAM's own states, at +1, 0 and −1, (+1/0) lies 0.05 eV below the conduction-band bottom. The energy of so spread an electron depends on the cell. At its one k-point, the perfect crystal's lowest empty level lies 0.31 eV above the conduction-band bottom, and the electron gains up to 0.36 eV by exchange with itself."]}, "run_times": {"this_property": ["Our DFT code, r²SCAN DFPT permittivity and Born charges with their ground state (5 atoms, 250 k-points, further k-points of its own for the field's response): 12 s on 4 vCPUs (AMD EPYC).", "Our DFT code, RPA@r²SCAN dielectric matrix at one q-point with its ground state (5 atoms, 8 k-points, 536 empty bands, 150 eV screening cutoff): 9 s on 4 vCPUs (AMD EPYC).", "Our DFT code, DD-RSH-CAM single point (5 atoms, 128 k-points): 12 s on 16 vCPUs (AMD EPYC).", "Our DFT code, DD-RSH-CAM's screened stand-in single point with band energies (5 atoms, 128 k-points, bands at 2 k-points): 14 s on 16 vCPUs (AMD EPYC).", "Our DFT code, r²SCAN single point, 2 runs (5 atoms): 5 s (128 k-points) and 13 s (588 k-points) on 4 vCPUs.", "Our DFT code, HSE06 single point with band energies (5 atoms, 128 k-points, bands at 2 k-points): 11 s on 16 vCPUs (AMD EPYC).", "Our DFT code, r²SCAN single point with band energies (5 atoms, 384 k-points, bands at 4 k-points): 6 s on 4 vCPUs (AMD EPYC).", "Our DFT code, r²SCAN DFPT Γ-point phonons, permittivity and Born charges with their ground state (5 atoms, 250 k-points, further k-points of its own for the field's response): 21 s on 4 vCPUs (AMD EPYC).", "pydefect, finite-size charge corrections, 16 runs: 2 to 4 s each on 4 vCPUs (AMD EPYC), summing to 45 s.", "Its runs, timed or not, include those on the perfect crystal, and the semilocal search for the defect's structures."]}}